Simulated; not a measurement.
{"material": "amorphous AlN", "defect": "Gd in place of Al", "method": "These results are calculated by density functional theory, in the hybrid HSE06 unless a key names another functional. The film is modelled by 6 periodic cells, with no surface, which were chosen from 12 for a low energy and a wide gap. First the learned potential PET-MAD-S 1.6 quenched them from the melt at about 100 K/ps, with springs to keep hot anions from pairing. r²SCAN then aged each by keeping whichever of over 100 local disturbances lowered it, and r²SCAN+rVV10 relaxed it to zero stress. Plain r²SCAN then relaxed its atoms once more. Each site is a random Al atom of a cell. The film only relaxes about the defect, and isn't melted or annealed with it, so an impurity that was there during growth may be bonded otherwise. Our plane-wave PAW DFT code relaxed each charge at fixed volume and spin, first in r²SCAN (500 eV) from distorted starts and from the neighbouring charges' structures, and then in HSE06 (450 eV) from the best of those, at the k-point (¼, ¼, ¼), with Γ too for the band edges. Spin–orbit coupling and zero-point motion are left out. Charged cells have Kumagai and Oba's correction, and vertical levels that of Gake et al., both in our own code, with the film's dielectric constants from perturbation theory in r²SCAN, at Γ in one to three of its cells.", "known_error": "In our tests, mostly on vacancies, H and main-group guests in oxides and nitrides, a site's thermodynamic level in HSE06 moved by 0.05 eV in VASP at the same structures (root mean square), by 0.2 in a cell four times as large, and by 0.2 with 60% more starts, which moved a mean of six sites by 0.1. Most hardly moved, and a few by 1 eV or more. Those starts moved HSE06's vertical levels by 0.4 eV, and formation energies in both HSE06 and r²SCAN by 0.2, apart from two sites in Si₃N₄. Where we compared them, HSE06's gaps of such cells lay from about 1.5 eV under measured ones (SiO₂ and AlN) to about 1 over (Nb₂O₅), so whether a level near an edge is in a real film's gap isn't settled.", "check_against_measurements": "We found no measured level of an identified defect in an amorphous nitride. In HSE06, eleven vertical levels in amorphous oxides were 0.9 eV from measured absorption, photoemission and detrapping energies (root mean square), which misses our bar of 0.6, though an absorption also has the attraction that these leave out. The error in a change was 1.2 eV, against 2.1 for predicting none. HSE06's thermodynamic levels in two silicate glasses failed against redox potentials in melts: under 80% of pairs were in order, and changes were worse than predicting none. A melt compensates each charge and these cells don't, and the errors follow the defect's charge, by about 1 eV for each unit.", "warnings": ["Where a relaxed state has an unpaired hole on the film's anions, its spin was only tried parallel to the 4f shell's."], "definitions": "A level is the Fermi level at which two relaxed charges are equal in energy, whatever barrier lies between them. A vertical level keeps the atoms of its first charge, and has no attraction between electron and hole. Each method's edges are its own highest filled and lowest empty levels of the same cell with nothing added. They can be tail states, and they and the film's own traps can lie on the miscoordinated atoms that a fast quench leaves. U is the level at which a charge gains an electron less that at which it loses one. It is given only at sites where every carrier is on or beside the defect, and the spin on the Gd changes in both steps with no bond between anions made or broken, so its mean needn't be the difference of the mean levels. A carrier counts as spread if under about half of it lies in a sphere of 15 atoms' volume. So small a cell can't hold a shallow, hydrogen-like state. A state with no unpaired electron is spin-restricted. Each method has its own state of each charge, which is the lowest that it found, except that one with a spread carrier has to be 0.7 eV lower to count, and one with a carrier trapped elsewhere 0.5 eV. Charges that weren't tried can be lower, as the film itself can trap further carriers. A bond is any contact within 0.45 Å of the covalent radii's sum that no third atom bridges at over 80°. Formation energies have the Fermi level at the method's own valence edge, and exchange atoms with hcp Gd and fcc Al. They leave out what the glass itself gained, where undoing the defect shows a gain. If the Gd held all the change, its formal valence would be the charge plus 3. An atom's spin or share is that in its Voronoi cell.", "charges_tried": ["+1", "0", "−1"], "site": "1 of 6", "place_angstrom": [5.85, 8.85, 4.79], "bonds_of_the_Al_that_was_there_in_r2scan": "N at 1.85, N at 1.89, N at 1.90, N at 1.91 Å", "the_host_cells_atoms_by_number_of_bonds_in_r2scan": {"Al": {"3": 3, "4": 49, "5": 2}, "N": {"3": 2, "4": 51, "5": 1}}, "structure_before_relaxing_made_from_the_r2scan_host": {"lattice_angstrom": [[10.972, -0.127, -0.09], [-0.129, 10.337, -0.141], [-0.092, -0.14, 10.443]], "positions_angstrom": {"Al1": [5.47, 5.63, 4.34], "Al2": [7.01, 1.34, 4.86], "Al3": [6.74, 2.03, 1.72], "Al4": [10.19, 6.32, 4.29], "Al5": [3.84, 8.6, 9.27], "Al6": [10.75, 4.83, 9.37], "Al7": [0.8, 8.57, 9.4], "Al8": [9.38, 4.44, 1.67], "Al9": [1.65, 6.93, 5.14], "Al10": [2.84, 5.23, 2.66], "Al11": [7.05, 6.81, 0.55], "Al12": [7.99, 4.62, 7.83], "Al13": [0.64, 9.15, 3.95], "Al14": [5.4, 4.92, 1.94], "Al15": [9.89, 7.21, 7.39], "Al16": [7.62, 1.52, 7.86], "Al17": [5.3, 0.27, 7.46], "Al18": [8.82, 9.22, 3.79], "Al19": [3.38, 9.88, 4.87], "Al20": [5.1, 5.78, 8.97], "Al21": [0.51, 3.76, 3.93], "Al22": [2.85, 6.71, 0.05], "Al23": [0.71, 2.56, 0.64], "Al24": [5.67, 0.58, 10.02], "Al25": [2.01, 1.23, 3.03], "Al26": [10.78, 9.93, 0.9], "Al27": [3.81, 2.55, 0.87], "Al28": [4.61, 7.52, 6.63], "Al29": [10.83, 4.55, 6.49], "Al30": [7.0, 8.49, 8.48], "Al31": [8.34, 4.03, 4.35], "Al32": [1.98, 2.13, 6.27], "Al33": [9.34, 7.15, -0.18], "Al34": [4.79, 7.89, 2.25], "Al35": [5.08, 0.34, 2.57], "Al36": [6.36, 3.67, 9.68], "Al37": [7.57, 9.3, 1.2], "Al38": [2.52, 3.76, 8.76], "Al39": [2.58, 9.75, 1.14], "Al40": [0.64, 7.19, 1.79], "Al41": [4.37, 2.76, 3.86], "Al42": [7.81, 6.54, 2.83], "Al43": [3.14, 4.66, 5.68], "Al44": [10.6, 0.41, 8.47], "Al45": [9.1, 2.41, 10.29], "Al46": [0.74, 9.64, 6.51], "Al47": [8.67, 9.6, 6.28], "Al48": [2.26, 6.15, 7.94], "Al49": [7.73, 6.75, 5.73], "Al50": [2.4, 0.83, 9.16], "Al51": [9.99, 1.54, 5.62], "Al52": [9.47, 1.6, 2.7], "Al53": [5.18, 3.38, 6.76], "N54": [8.71, 6.1, 1.23], "N55": [3.77, 8.3, 0.71], "N56": [3.51, 0.99, 1.84], "N57": [4.13, 0.13, 9.01], "N58": [1.88, 8.89, 5.3], "N59": [8.19, 7.98, 7.05], "N60": [5.94, 7.04, 5.39], "N61": [6.19, 1.79, 6.59], "N62": [10.28, 0.98, 10.23], "N63": [6.8, 0.02, 8.61], "N64": [6.06, 4.54, 7.99], "N65": [1.33, 0.89, 7.56], "N66": [0.32, 3.02, 5.7], "N67": [9.24, 0.91, 7.22], "N68": [8.5, 4.9, 6.07], "N69": [7.76, 8.08, 10.09], "N70": [6.0, 5.39, 0.2], "N71": [1.4, 10.07, 10.19], "N72": [8.68, 7.36, 4.2], "N73": [1.93, 4.93, 4.28], "N74": [0.96, 4.72, 8.14], "N75": [0.52, 7.38, 3.55], "N76": [1.17, 9.91, 2.4], "N77": [2.24, 7.64, 8.94], "N78": [10.5, 3.85, 0.26], "N79": [7.4, 9.87, 4.85], "N80": [2.93, 1.44, 4.68], "N81": [0.0, 6.48, 6.11], "N82": [4.41, 6.22, 2.89], "N83": [2.27, 2.5, 10.09], "N84": [6.92, 4.95, 3.31], "N85": [10.84, 8.04, 0.34], "N86": [8.68, 2.14, 4.41], "N87": [3.38, 5.31, 9.24], "N88": [8.44, 2.71, 1.56], "N89": [4.63, 9.35, 6.15], "N90": [3.94, 3.73, 2.26], "N91": [9.92, 4.64, 3.47], "N92": [5.26, 7.59, 8.43], "N93": [9.4, 5.9, 8.72], "N94": [4.79, 4.11, 5.09], "N95": [5.9, 1.79, 3.42], "N96": [3.23, 3.27, 7.09], "N97": [8.01, 3.02, 8.94], "N98": [3.1, 6.41, 6.32], "N99": [10.26, 9.9, 5.0], "N100": [9.12, 10.03, 2.12], "N101": [0.51, 2.34, 2.6], "N102": [4.54, 9.26, 3.49], "N103": [6.39, 0.22, 1.23], "N104": [1.79, 5.93, 1.28], "N105": [6.67, 7.82, 2.07], "N106": [5.6, 2.51, 0.18], "N107": [10.71, 8.84, 7.85], "Gd108": [5.85, 8.85, 4.79]}}, "gap_in_hse06_ev": 3.72, "gap_in_r2scan_ev": 2.96, "levels": [{"charges": "+1/0", "above_valence_edge_in_hse06_ev": 0.23, "below_conduction_edge_in_hse06_ev": 3.5, "above_valence_edge_in_r2scan_ev": -0.21, "notes_on_hse06": ["Here the spin changes on the atoms beside the Gd, and hardly on the Gd itself."]}, {"charges": "0/−1", "above_valence_edge_in_hse06_ev": 3.51, "below_conduction_edge_in_hse06_ev": 0.22, "above_valence_edge_in_r2scan_ev": 2.82, "notes_on_hse06": ["Here a carrier lies mainly on the film's atoms beyond the defect's first neighbours at charge −1, in a trap that the film has anyway or that the defect made."]}], "vertical_levels": [{"from_charge": "+1", "to_charge": "0", "above_valence_edge_in_hse06_ev": 1.15, "below_conduction_edge_in_hse06_ev": 2.58}], "states_in_hse06": [{"charge": "+1", "unpaired_electrons": 8, "carriers": "on or beside the defect", "lowest_of_the_charges_tried_at_fermi_levels": "below 0.23 eV", "formation_energy_in_r2scan_ev": 1.27, "correction_included_in_hse06_ev": 0.45, "bonds_of_the_added_Gd": "N at 2.23, N at 2.24, N at 2.27, N at 2.31, N at 2.51, N at 2.74 Å", "atoms_with_most_spin": [{"atom": "Gd108", "spin": 7.04}, {"atom": "N79", "spin": 0.66, "from_the_added_atom_angstrom": 2.2, "bonds": "Al at 1.92, Al at 1.93, Al at 2.00, Gd at 2.23 Å"}, {"atom": "N86", "spin": 0.16, "from_the_added_atom_angstrom": 4.5, "bonds": "Al at 1.89, Al at 1.92, Al at 1.93, Al at 1.98 Å"}], "other_minima": [{"uncorrected_energy_over_this_in_hse06_ev": -0.48, "unpaired_electrons": 8, "carriers": "some trapped elsewhere in the film"}, {"uncorrected_energy_over_this_in_hse06_ev": 0.43, "unpaired_electrons": 8}], "unpaired_electrons_tried_in_either_method": [8], "starts": {"HSE06": 4, "r²SCAN": 9}, "largest_force_ev_per_angstrom": 0.019, "relaxed_positions_of_atoms_that_moved_over_0.15_angstrom": {"Al18": [9.08, 9.24, 3.83], "Al34": [4.66, 7.85, 2.15], "Al47": [8.97, 9.58, 6.47], "Al49": [7.76, 6.62, 5.83], "N60": [5.97, 6.75, 5.57], "N79": [7.79, 10.13, 4.95], "N99": [10.41, 9.94, 5.02], "N102": [4.3, 9.25, 3.3], "Gd108": [6.17, 8.67, 4.44]}}, {"charge": "0", "unpaired_electrons": 7, "carriers": "on or beside the defect", "lowest_of_the_charges_tried_at_fermi_levels": "above 0.23 eV and below 3.51 eV", "formation_energy_in_r2scan_ev": 1.07, "bonds_of_the_added_Gd": "N at 2.16, N at 2.26, N at 2.30, N at 2.32, N at 2.51, N at 2.76 Å", "atoms_with_most_spin": [{"atom": "Gd108", "spin": 7.0}], "unpaired_electrons_tried_in_either_method": [7], "starts": {"HSE06": 1, "r²SCAN": 10}, "largest_force_ev_per_angstrom": 0.01, "relaxed_positions_of_atoms_that_moved_over_0.15_angstrom": {"Al1": [5.5, 5.49, 4.39], "Al18": [8.99, 9.31, 3.85], "Al34": [4.66, 7.85, 2.15], "Al49": [7.78, 6.63, 5.84], "N60": [5.98, 6.69, 5.63], "N79": [7.66, 10.05, 4.93], "N102": [4.26, 9.26, 3.28], "Gd108": [6.13, 8.61, 4.45]}}, {"charge": "−1", "unpaired_electrons": 8, "carriers": "some trapped elsewhere in the film", "lowest_of_the_charges_tried_at_fermi_levels": "above 3.51 eV", "formation_energy_in_r2scan_ev": 3.89, "correction_included_in_hse06_ev": -0.08, "bonds_of_the_added_Gd": "N at 2.16, N at 2.23, N at 2.29, N at 2.33, N at 2.52, N at 2.74 Å", "atoms_with_most_spin": [{"atom": "Gd108", "spin": 7.0}, {"atom": "Al29", "spin": 0.25, "from_the_added_atom_angstrom": 6.6, "bonds": "N at 1.92, N at 1.93, N at 1.94 Å"}, {"atom": "Al6", "spin": 0.19, "from_the_added_atom_angstrom": 7.6, "bonds": "N at 1.79, N at 1.80, N at 1.84 Å"}, {"atom": "Al12", "spin": 0.1, "from_the_added_atom_angstrom": 5.7, "bonds": "N at 1.86, N at 1.96, N at 2.01, N at 2.12 Å"}], "unpaired_electrons_tried_in_either_method": [8], "starts": {"HSE06": 2, "r²SCAN": 11}, "largest_force_ev_per_angstrom": 0.023, "relaxed_positions_of_atoms_that_moved_over_0.15_angstrom": {"Al6": [10.56, 4.62, 9.13], "Al18": [8.98, 9.29, 3.83], "Al34": [4.67, 7.86, 2.14], "Al49": [7.72, 6.64, 5.83], "N60": [5.94, 6.73, 5.6], "N79": [7.66, 10.05, 4.91], "N102": [4.25, 9.27, 3.27], "Gd108": [6.12, 8.62, 4.43]}}]}